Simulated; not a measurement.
{"formula": "YRhAl5", "space_group": "P4/mmm", "property": "orbital make-up of the electronic states", "method": {"name": "r²SCAN, with Löwdin's projections of the states", "program": "our DFT code", "known_error": "In our tests on 61 crystals, our DFT code and VASP agreed within 0.05 eV on a centre and 1 point on a share nine times in ten, but another choice of orbitals often changes a share by 10 to 60% of itself, and typically moves a centre by 0.1 eV, or by 0.3 for an early metal's d and 0.7 for a metal's p."}, "notes": ["Our DFT code projects the states on free atoms' orbitals, made orthogonal by Löwdin's method, and our own script averages over energy, so counts and shares are approximate.", "A shell's centre is the mean energy of the middle 80% of its filled states, over all its element's atoms, and its marks are the means around their 10% and 90% points. Its count includes its share of the bonds, so a formally empty shell has one too.", "Energies are from the Fermi level, and states are counted down to −12 eV, or −17 for Y 4d and Al 3p. A shell may have gaps between its marks, so its centre is a mean and needn't be a level. Weight in a distant band can pull a mark far out, and the centre too.", "Densities of states are of both spins, and are converged to about 5%, except beside narrow peaks and in dips. Those at the Fermi level are averaged over about 0.1 eV, so beside a steep edge they take in its tail.", "The rest of the states lies in shells that aren't named, such as most elements' outer s, or in no orbital, as between the atoms. Most metals' empty p shells aren't projected on, so their neighbours' counts and shares take in part of that weight.", "The d shell of Y is wide enough to take in part of the neighbours' states, so its weight in the filled states and at the Fermi level can be too high."], "values": {"filled_shells": {"Y 4d": {"electrons_per_atom": 2.7, "centre_eV": -2.59, "lower_mark_eV": -6.0, "upper_mark_eV": -0.6}, "Rh 4d": {"electrons_per_atom": 8.5, "centre_eV": -3.53, "lower_mark_eV": -5.2, "upper_mark_eV": -1.8}, "Al 3p": {"electrons_per_atom": 2.0, "centre_eV": -3.43, "lower_mark_eV": -7.2, "upper_mark_eV": -0.9}}, "states_at_the_fermi_level_per_eV_per_atom": 0.26, "mean_states_per_eV_per_atom_in_ranges_from_the_fermi_level": {"−1.5 to 0 eV": 0.35, "−0.3 to 0 eV": 0.26, "0 to 0.3 eV": 0.26, "0 to 1.5 eV": 0.33}, "shares_at_the_fermi_level_percent": {"Al 3p": 54, "Y 4d": 23, "Rh 4d": 13, "the rest": 10}, "states_at_the_fermi_level_per_eV_per_atom_of_its_element": {"Y 4d": 0.42, "Rh 4d": 0.24, "Al 3p": 0.2}}, "structure": {"cell": {"a": 4.271, "c": 6.895}, "sites": [["Y", "1a", 0, 0, 0], ["Rh", "1b", 0, 0, 0.5], ["Al", "1c", 0.5, 0.5, 0], ["Al", "4i", 0, 0.5, 0.3057]], "relaxed_in": "r²SCAN", "starting_structure": "a calculated one, made by putting other elements into a structure from the Materials Project or the Crystallography Open Database and relaxing it with the learned potential PET-OMat"}, "ground_state": {"method": "r²SCAN", "program": "our DFT code", "energy_above_hull_meV_per_atom": 26, "magnetic_order": "none"}, "notes_on_the_results": {"notes": ["Within 1.5 eV of the Fermi level the density of states, per eV and atom and averaged over about 0.1 eV, is highest (0.51) at the lower end of that range. Within 1.5 eV of the Fermi level it is lowest (0.24) at +0.30 eV."]}, "run_times": {"this_property": ["Our DFT code, r²SCAN single point with density of states (7 atoms, 320 k-points, 2,250-point k-mesh for the density of states): 20 s on 4 vCPUs (AMD EPYC)."]}}